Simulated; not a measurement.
{"formula": "Ca2CuAu6", "space_group": "P-3m1", "property": "optical response and colour of a metal", "method": {"name": "r²SCAN", "program": "dft", "known_error": "In our tests on 21 metals, its reflectance near 633 nm missed the measured one by 4 percentage points in the median, but by 19 to 28 in copper, TiN and AuAl₂, and in an earlier test by 38 in VN."}, "notes": ["The spectrum is that of independent particles, without local fields or spin–orbit coupling. The free electrons' damping isn't calculated, but taken as 0.1 eV. The transitions between bands are smeared by 0.1 eV, and their lifetimes, which would smooth peaks and dips, are left out.", "A reflectance is a flat surface's at normal incidence, and the colour is that of its mirror reflection in daylight. They and ε are means over polarisations. The film is free-standing and has that mean ε, and the sunlight is AM1.5G. The sphere is far smaller than the wavelength, and a value for a range is a mean over photon energy.", "r²SCAN puts the filled d bands of Au too high, so any transitions from them begin too low, in a true metal by some tenths of an eV.", "The lowest plasmon is taken as the first energy at which ε₁ rises through zero with an ε₂ under 2, or under 5 if that zero is sharp."], "values": {"unscreened_plasma_energy_of_free_electrons_eV": 5.22, "least_unscreened_plasma_energy_over_polarisations_eV": 4.69, "polarisation_of_plasmon_and_onset": "across c", "lowest_plasmon_eV": null, "interband_onset_eV": null, "reflectance_percent": {"450 nm": 56, "550 nm": 64, "633 nm": 70, "650 nm": 71}, "permittivity_at_633_nm": {"ε1": -12, "ε2": 13}, "interband_ε2": {"0.5 eV": 84, "0.75 eV": 47, "1 eV": 32, "1.25 eV": 22, "1.5 eV": 23, "2 eV": 12, "3 eV": 6.4, "5 eV": 5.4}, "plasmonic_quality_−ε1/ε2_at_633_nm": 0.96, "colour_CIELAB": {"L*": 84, "a*": 3, "b*": 7, "C*": 8}, "sunlight_absorbed_by_an_opaque_piece_percent": 31, "daylight_through_a_10_nm_film_percent": 36, "width_of_hyperbolic_range_eV": 0.0, "absorption_of_a_small_sphere_in_water_um2_per_um3": {"400 to 700 nm": 27, "700 to 1350 nm": 4.1}, "mean_interband_ε2_from_800_to_2500_nm": 37}, "structure": {"cell": {"a": 5.771, "c": 6.185}, "sites": [["Ca", "2d", "1/3", "2/3", 0.1395], ["Cu", "1a", 0, 0, 0], ["Au", "6i", 0.172, 0.828, 0.6886]], "relaxed_in": "r²SCAN", "starting_structure": "a calculated one from the Alexandria database"}, "ground_state": {"method": "r²SCAN", "program": "dft", "energy_above_hull_meV_per_atom": 30, "magnetic_order": "none"}, "notes_on_the_results": {"notes": ["The free electrons' plasma energy is 5.22 eV (5.5 across c and 4.7 along c). The plasmon is given for light polarised across c, where the crystal conducts best. That polarisation's ε₁ first rises through zero at 4.99 eV, but with an ε₂ of 4.9 that is too damped to count as a plasmon. With such a loss a zero counts only if its width is under a fifth of its energy, and this one's width is more than that energy. That polarisation has no plasmon up to 22 eV.", "For light polarised across c, the ε₂ of the transitions between bands is already over 1 at 0.3 eV, the lowest energy that is looked at, so no onset is given.", "The absorption of a small sphere of it in water has no strong, clear peak between 0.5 and 5 eV, but rises to 66 μm² per μm³ by 5 eV. The sphere's plasmon needs ε₁ near −3.5 and a small ε₂.", "From 3.60 eV to 4.99 eV, ε₁ is negative for one polarisation and positive for another, and that is the widest of several such stretches. But to count as hyperbolic it has to be larger in size than ε₂ in both, and no such range is 0.05 eV wide. Within that stretch it comes nearest at 4.35 eV, where ε is −1.1 + 5.1i across c and 1.2 + 5.3i along c."]}, "run_times": {"this_property": ["r²SCAN single point with independent-particle optics (9 atoms, 448 k-points, 139 bands, k·p interpolation between the k-points): 2.3 min on 4 vCPUs (AMD EPYC)."]}}